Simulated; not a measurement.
{"material": "amorphous SiO₂/largely crystalline HfO₂ with an oxide layer of 75% Ce and 25% Lu", "family": "dipole layers between amorphous silica and largely crystalline hafnia", "design": {"dopant": "Lu", "codopant": "Ce", "share": 75}, "added_cations_1e14_per_cm2": {"Ce": 5.44, "Lu": 1.81}, "method": "Learned potentials made this structure. NEP89 quenched the two films, and PET-MAD relaxed them, and then, with every mass set to 25 u, melted the middle of the stack at 5000 K, held it at 3200 K for 4.5 ps, cooled it to 1400 K in 9 ps and then to 100 K, and relaxed it. r²SCAN at 500 eV (PAW, Γ point, dipole correction) then relaxed it for up to 12 steps, towards 0.12 eV/Å. Atoms tagged 0 stayed where the potentials put them, and those tagged 2 moved as one body. The undoped stacks' and crystalline oxides' values were calculated beforehand in the DFT code, with the same PAW files. A threshold shift is the vacuum step of a blank, which is the same stack with a layer of HfO₂, less this stack's.", "check_against_measurements": "This method missed its check: for six elements, differences between mean shifts were 0.32 V off, where 0.25 was allowed and predicting no change gives 0.44. That supports a large change's direction, and not its size. The other quantities are unchecked. No measured shift was compared for Ce. No measured shift was compared for Lu.", "limits": "There is no silicon channel, gate metal or fixed charge, and the layer was put at the interface by hand. The potentials have no explicit long-range electrostatics. PET-MAD's energies favour large dipoles more than r²SCAN's do, so it probably exaggerates differences between layers. The slab's free faces can set its gap. The melt's height is fixed by an assumed volume for each oxide, which the added thickness mostly repeats.", "note": "This is one small glass. Its step scatters from glass to glass by 0.6 to 1.2 V, depending on the layer, so only the mean of many is a prediction. A state's shares are as the DFT code divides it among the atoms, and another division would give other shares.", "zero_of_the_shifts": "The blank only adds HfO₂ to HfO₂, which should shift nothing, yet its vacuum step lies 0.26 ± 0.05 V from that of the stack with no layer, for an unknown cause. So the zero of these shifts is unsure by about that much, and those from the blank were mostly more negative than the measured ones.", "threshold_shift_of_all_cells_V": {"mean": -0.427, "standard_error": 0.062, "cells": 127, "mean_from_the_stack_with_no_layer": -0.159}, "r2SCAN": {"vacuum_step_hafnia_less_silica_eV": -1.312, "slab_gap_eV": 1.341, "highest_filled_state_shares": {"O": 0.94, "Si": 0.0, "Hf": 0.04, "Ce": 0.02, "Lu": 0.0}, "lowest_empty_state_shares": {"O": 0.04, "Si": 0.0, "Hf": 0.0, "Ce": 0.95, "Lu": 0.0}, "threshold_shift_V": 0.209, "largest_force_left_eV_per_angstrom": 0.061, "dopants": {"Ce": {"effective_coordination_number": 5.17, "oxygen_bond_angstrom": 2.233, "share_of_its_oxygens_on_Si": 0.35, "share_of_its_oxygens_on_Hf": 0.65}, "Lu": {"effective_coordination_number": 5.66, "oxygen_bond_angstrom": 2.236, "share_of_its_oxygens_on_Si": 0.69, "share_of_its_oxygens_on_Hf": 0.38}}, "Si_O_Si_bridges": 40, "oxygens_on_one_Si": 16, "O_O_bonds": 0}, "structure_from_the_learned_potentials": {"cell_angstrom": [10.5, 10.5, 29.0], "elements": "O Si O Si O O Si Si O Si O Si O O O O Si O O O O Si Si O O O Si O O O O O Si O O O O Si O O O O Si O O Si Si Si O O O Si O O Si O O O O O O Si Si O O O O O Si Si Si Si O O O O O Hf O Hf O Hf O O O O Hf O O O Hf O O O Hf Hf O O O O O Hf O O O Hf O O O O O Hf Hf Hf Hf Hf Hf O O Hf O O O O Hf Hf O Hf O O Hf O Hf O O O O Hf Hf Hf O O O O O O O O O O O Ce Ce O Ce O O Lu Ce O Lu O O Ce O O Ce", "tags": "11000111100000111010100001100110101010001001010000001100100111111111110012121112111122121221121111122122122212211212212221221212222211112212121111111111111111111111111", "positions_angstrom": [[0.572, 2.38, 11.356], [1.381, 1.057, 16.136], [5.775, 4.204, 5.361], [0.482, 7.724, 6.004], [7.397, 4.171, 7.371], [2.58, 3.572, 9.776], [5.796, 0.967, 9.78], [1.431, 9.224, 11.679], [2.767, 1.302, 15.21], [7.151, 4.893, 5.924], [1.87, 5.605, 8.24], [2.647, 4.184, 8.25], [4.549, 8.046, 6.262], [10.038, 4.964, 7.236], [6.598, 2.335, 9.355], [3.931, 5.803, 13.032], [5.794, 7.127, 9.691], [0.224, 9.252, 5.46], [7.326, 7.762, 9.677], [6.677, 8.81, 7.375], [6.223, 7.121, 13.091], [1.114, 0.074, 5.912], [10.056, 5.0, 5.604], [2.691, 8.866, 8.165], [0.391, 0.531, 7.281], [1.342, 4.943, 11.609], [5.453, 5.858, 12.437], [0.072, 7.45, 7.58], [1.223, 1.496, 5.131], [10.266, 6.012, 9.798], [0.173, 10.183, 11.374], [8.544, 4.627, 5.1], [3.624, 9.444, 9.394], [0.797, 4.043, 5.124], [2.878, 2.851, 12.358], [3.434, 2.932, 5.416], [6.904, 10.29, 9.603], [5.918, 7.465, 6.893], [4.088, 4.281, 7.514], [10.306, 6.548, 5.122], [6.09, 4.44, 12.891], [8.363, 1.619, 7.466], [0.286, 5.98, 8.26], [0.606, 6.72, 14.537], [2.669, 10.062, 5.966], [9.771, 5.981, 14.111], [9.507, 0.617, 8.088], [7.537, 9.067, 8.721], [5.611, 6.534, 8.185], [2.092, 7.518, 5.952], [8.942, 9.605, 8.193], [4.738, 3.371, 6.318], [8.584, 1.176, 11.821], [9.815, 1.27, 9.499], [7.131, 2.637, 7.855], [1.788, 3.089, 7.378], [9.662, 6.068, 12.461], [5.706, 2.26, 7.088], [6.842, 6.506, 5.956], [7.571, 9.937, 14.104], [4.425, 0.345, 9.08], [10.017, 1.155, 11.084], [4.427, 1.417, 15.58], [5.548, 6.018, 10.805], [2.066, 9.617, 13.11], [4.701, 8.329, 9.857], [5.411, 1.281, 11.314], [2.663, 9.778, 10.679], [1.844, 3.429, 11.252], [0.338, 6.183, 11.33], [1.808, 2.898, 5.74], [3.081, 8.616, 6.6], [5.265, 9.963, 12.995], [2.198, 8.995, 23.896], [2.081, 2.588, 19.869], [5.698, 8.993, 23.892], [9.287, 7.927, 20.291], [9.129, 9.263, 18.798], [9.192, 5.342, 20.262], [3.948, 2.595, 23.458], [9.588, 4.469, 14.705], [3.845, 1.383, 19.793], [7.212, 8.314, 18.737], [0.489, 4.948, 18.152], [3.951, 4.065, 22.067], [7.45, 4.064, 22.076], [3.82, 6.69, 19.742], [2.206, 6.552, 23.84], [1.934, 7.822, 19.733], [0.447, 4.068, 22.079], [7.447, 2.591, 23.463], [4.051, 5.567, 18.098], [5.742, 0.435, 20.077], [9.197, 6.551, 23.848], [5.69, 9.627, 17.909], [0.335, 6.5, 19.659], [9.147, 0.238, 20.298], [3.846, 0.224, 18.102], [2.213, 5.381, 20.175], [2.201, 3.744, 23.888], [7.452, 1.338, 21.876], [8.154, 7.387, 16.671], [3.956, 6.593, 21.882], [0.44, 1.342, 21.881], [4.066, 8.223, 14.901], [5.7, 5.182, 22.364], [0.445, 9.313, 22.082], [7.451, 6.591, 21.885], [5.744, 5.875, 20.168], [3.946, 9.313, 22.075], [9.196, 3.742, 23.896], [7.58, 1.562, 19.741], [2.333, 9.257, 18.349], [3.949, 7.844, 23.469], [0.533, 1.342, 19.696], [0.448, 7.846, 23.476], [9.198, 5.183, 22.372], [2.28, 0.062, 20.241], [5.699, 1.299, 23.828], [7.448, 7.843, 23.472], [3.947, 1.338, 21.876], [1.379, 2.023, 17.472], [7.45, 9.31, 22.078], [5.699, 6.549, 23.842], [6.862, 0.862, 12.799], [0.446, 2.595, 23.466], [10.395, 1.443, 15.57], [5.699, 10.427, 22.359], [0.45, 6.594, 21.89], [9.196, 8.994, 23.9], [2.196, 10.43, 22.365], [5.695, 3.741, 23.889], [7.655, 6.586, 19.796], [0.444, 10.122, 18.612], [5.771, 4.866, 15.634], [9.781, 7.361, 17.995], [2.196, 1.303, 23.833], [9.196, 10.431, 22.366], [5.883, 8.61, 14.3], [2.201, 5.184, 22.366], [4.392, 3.085, 18.99], [9.194, 1.3, 23.839], [2.4, 4.413, 15.769], [7.62, 5.784, 17.829], [2.307, 7.669, 17.132], [8.97, 9.292, 16.642], [7.46, 0.339, 18.096], [1.598, 9.984, 16.416], [1.072, 7.655, 11.437], [6.945, 3.316, 19.337], [4.855, 1.829, 14.035], [8.226, 0.658, 15.805], [3.832, 4.147, 14.401], [7.493, 2.051, 14.213], [9.88, 3.577, 16.971], [9.462, 2.338, 18.883], [5.431, 0.222, 16.045], [7.409, 4.146, 14.512], [5.963, 4.209, 17.7], [8.439, 6.655, 14.838], [3.581, 0.768, 12.611], [4.384, 8.406, 18.861], [4.49, 2.752, 16.46], [2.085, 8.115, 15.146], [7.886, 3.078, 16.538], [6.397, 8.352, 16.338], [2.575, 4.015, 18.128]]}, "structure_after_r2SCAN": {"cell_angstrom": [10.5, 10.5, 29.0], "elements": "O Si O Si O O Si Si O Si O Si O O O O Si O O O O Si Si O O O Si O O O O O Si O O O O Si O O O O Si O O Si Si Si O O O Si O O Si O O O O O O Si Si O O O O O Si Si Si Si O O O O O Hf O Hf O Hf O O O O Hf O O O Hf O O O Hf Hf O O O O O Hf O O O Hf O O O O O Hf Hf Hf Hf Hf Hf O O Hf O O O O Hf Hf O Hf O O Hf O Hf O O O O Hf Hf Hf O O O O O O O O O O O Ce Ce O Ce O O Lu Ce O Lu O O Ce O O Ce", "tags": "11000111100000111010100001100110101010001001010000001100100111111111110012121112111122121221121111122122122212211212212221221212222211112212121111111111111111111111111", "positions_angstrom": [[0.67, 2.471, 11.334], [1.938, 0.988, 16.024], [5.775, 4.204, 5.361], [0.482, 7.724, 6.004], [7.397, 4.171, 7.371], [2.665, 3.56, 9.761], [5.828, 0.959, 9.777], [1.542, 9.274, 11.704], [3.293, 1.256, 15.034], [7.151, 4.893, 5.924], [1.87, 5.605, 8.24], [2.647, 4.184, 8.25], [4.549, 8.046, 6.262], [10.038, 4.964, 7.236], [6.61, 2.337, 9.354], [4.261, 5.862, 13.112], [5.815, 7.128, 9.681], [0.224, 9.252, 5.46], [7.342, 7.761, 9.667], [6.677, 8.81, 7.375], [6.575, 7.153, 12.958], [1.114, 0.074, 5.912], [10.056, 5.0, 5.604], [2.691, 8.866, 8.165], [0.391, 0.531, 7.281], [1.551, 5.014, 11.574], [5.745, 5.882, 12.41], [0.072, 7.45, 7.58], [1.223, 1.496, 5.131], [10.319, 6.012, 9.81], [0.297, 10.29, 11.523], [8.544, 4.627, 5.1], [3.651, 9.452, 9.378], [0.797, 4.043, 5.124], [3.032, 2.86, 12.351], [3.434, 2.932, 5.416], [6.936, 10.289, 9.613], [5.918, 7.465, 6.893], [4.088, 4.281, 7.514], [10.306, 6.548, 5.122], [6.416, 4.47, 12.841], [8.363, 1.619, 7.466], [0.286, 5.98, 8.26], [0.892, 6.784, 14.467], [2.669, 10.062, 5.966], [10.123, 5.948, 14.042], [9.507, 0.617, 8.088], [7.537, 9.067, 8.721], [5.611, 6.534, 8.185], [2.092, 7.518, 5.952], [8.942, 9.605, 8.193], [4.738, 3.371, 6.318], [8.676, 1.321, 11.749], [9.921, 1.233, 9.492], [7.131, 2.637, 7.855], [1.788, 3.089, 7.378], [9.855, 6.071, 12.432], [5.706, 2.26, 7.088], [6.842, 6.506, 5.956], [7.926, 9.967, 13.916], [4.473, 0.337, 9.05], [10.133, 1.228, 11.078], [4.946, 1.439, 15.483], [5.63, 5.999, 10.785], [2.282, 9.558, 13.118], [4.706, 8.319, 9.864], [5.481, 1.248, 11.319], [2.718, 9.839, 10.664], [1.989, 3.46, 11.262], [0.499, 6.216, 11.285], [1.808, 2.898, 5.74], [3.081, 8.616, 6.6], [5.47, 9.984, 13.075], [2.863, 8.971, 23.759], [2.715, 2.539, 19.744], [6.363, 8.969, 23.755], [9.947, 7.933, 20.15], [9.771, 9.242, 18.642], [9.852, 5.343, 20.128], [4.614, 2.572, 23.322], [10.082, 4.41, 14.574], [4.487, 1.353, 19.672], [7.839, 8.306, 18.595], [1.073, 4.898, 18.05], [4.616, 4.041, 21.931], [8.115, 4.04, 21.94], [4.465, 6.654, 19.61], [2.872, 6.528, 23.704], [2.6, 7.804, 19.661], [1.113, 4.044, 21.943], [8.113, 2.567, 23.326], [4.66, 5.526, 17.97], [6.397, 0.38, 19.901], [9.863, 6.527, 23.711], [6.3, 9.656, 17.818], [0.985, 6.494, 19.509], [9.8, 0.212, 20.154], [4.461, 0.211, 17.979], [2.859, 5.349, 20.028], [2.867, 3.72, 23.751], [8.117, 1.315, 21.74], [8.674, 7.385, 16.588], [4.622, 6.569, 21.745], [1.106, 1.318, 21.745], [4.58, 8.152, 15.021], [6.366, 5.158, 22.228], [1.111, 9.29, 21.946], [8.116, 6.568, 21.749], [6.397, 5.851, 20.025], [4.612, 9.289, 21.939], [9.861, 3.719, 23.759], [8.24, 1.531, 19.594], [2.975, 9.2, 18.236], [4.615, 7.82, 23.332], [1.172, 1.286, 19.558], [1.113, 7.823, 23.339], [9.863, 5.16, 22.235], [2.926, 0.028, 20.104], [6.364, 1.276, 23.691], [8.113, 7.82, 23.336], [4.612, 1.314, 21.74], [1.967, 1.957, 17.346], [8.115, 9.287, 21.941], [6.365, 6.525, 23.705], [7.018, 0.944, 12.803], [1.112, 2.572, 23.329], [10.958, 1.354, 15.435], [6.364, 10.403, 22.222], [1.115, 6.57, 21.754], [9.861, 8.971, 23.763], [2.862, 10.407, 22.228], [6.361, 3.717, 23.752], [8.314, 6.578, 19.671], [1.087, 10.063, 18.487], [6.205, 4.806, 15.547], [10.336, 7.312, 17.861], [2.862, 1.28, 23.696], [9.862, 10.407, 22.229], [6.294, 8.61, 14.227], [2.866, 5.16, 22.229], [5.039, 3.054, 18.898], [9.859, 1.276, 23.702], [2.748, 4.352, 15.744], [8.177, 5.776, 17.719], [2.719, 7.572, 17.079], [9.596, 9.259, 16.459], [8.11, 0.338, 17.916], [2.247, 9.936, 16.305], [1.172, 7.717, 11.384], [7.622, 3.29, 19.248], [5.328, 1.912, 13.932], [8.763, 0.585, 15.61], [4.243, 4.147, 14.392], [7.912, 2.042, 14.211], [10.463, 3.568, 16.82], [10.108, 2.286, 18.717], [5.995, 0.285, 15.929], [7.845, 4.164, 14.416], [6.542, 4.196, 17.654], [8.749, 6.495, 14.792], [3.755, 0.778, 12.677], [5.002, 8.355, 18.668], [4.905, 2.754, 16.385], [2.56, 8.002, 15.074], [8.469, 3.125, 16.455], [6.998, 8.454, 16.212], [3.156, 3.967, 18.038]]}, "run_times": ["melt and quench of 2 cells with the learned potential PET-MAD, 64 runs (167 atoms): 2,022 to 11,481 s each on 4 vCPUs (AMD EPYC, Intel Xeon).", "r²SCAN relaxation, 128 runs (167 atoms): 419 to 11,751 s each on 16 vCPUs (AMD EPYC, Intel Xeon).", "HSE06 single point, 4 runs (167 atoms): 603 to 1,278 s each on 16 vCPUs (AMD EPYC, Intel Xeon)."]}